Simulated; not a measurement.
{"fragment": "SiClF3", "formula": "SiClF3", "face": "ZrSi₂(021)", "about": "Part of a network of reactions for the thermal atomic layer deposition of ZrSi2 on itself. The slab was cut from the crystal at rev-vdW-DF2's lattice (a = 3.698, b = 14.789, c = 3.674 Å), and is 8.9 Å thick, with its lowest 56% of atoms held and Si outermost. In rev-vdW-DF2 it had the lowest surface energy, by only 2.8%, of 36 endings of 9 low-index faces that aren't polar, each in its smallest cell, at chemical potentials midway between those of the film's equilibria with its two neighbouring solids. In rev-vdW-DF2's tests of this slab with Cl, CO and an adatom, a finer k-mesh than the energies' moved an energy of adsorption by up to 0.02 eV (1.3%), a wider cell (where the site was the same) by 0.03 eV (2.3%), and more held layers by 0.10 eV (7.1%), where the percentages are of those energies' mean size. By rev-vdW-DF2's static energies this ending would take up more Si even at the film's Si-poor limit, so a lone fragment here binds to a face that would probably be partly covered.", "method": "Plane-wave PAW DFT. rev-vdW-DF2 made the structures and vibrations, from starts that learned potentials proposed, and r²SCAN+rVV10, optB88-vdW and RPBE are single points on those structures. optB88-vdW is close kin to rev-vdW-DF2, so their agreement shows little, and RPBE has no dispersion, so it binds large fragments too weakly. A star marks what is adsorbed. Each fragment is alone in its cell on a clean face, where a film that grows is crowded and rough. Energies are electronic, with no zero-point energy unless they say so. The slab is Zr18Si36, with its lowest 30 atoms held, in a cell of 0.92 nm² by 27.5 Å, with a dipole correction. Its k-mesh is 2×2 shifted for structures and 3×3 for energies, which are extrapolated from a Gaussian smearing of 0.2 eV. Each energy had a search for lower electronic states. rev-vdW-DF2's also tested for a magnet, and the other methods have spin only where it found one. Free molecules and solids were relaxed in rev-vdW-DF2 too, in cells and meshes of their own, and each method has one cutoff for them and the slab. Atoms count as bonded within 1.22 times the sum of their covalent radii plus 0.1 Å, and hollows of different stacking aren't told apart. Wavenumbers are with the slab held still, so by the reduced mass the stretch of a bond to one of its atoms is too low, by up to about half where that atom is much the lighter.", "search": "The learned potential PET-MAD relaxed 112 starts, which were made by bringing the free molecule down onto the face, so a form that lies behind a barrier isn't among them. It then tried 96 changes to the lowest. Another learned potential relaxed 144 more starts. DFT relaxed 5 of the proposed structures.", "known_errors": ["Against 9 binding energies of H, O and small molecules on Ru, Rh and Ir, derived from measurements, the mean absolute error was 0.33 eV (29% of the mean size) in rev-vdW-DF2, 0.49 (43%) in r²SCAN+rVV10, 0.33 (29%) in optB88-vdW and 0.29 (25%) in RPBE. In rev-vdW-DF2, all of them were too strong. RPBE's error is mostly that of NH₃ and two alkanes, which it binds too weakly or not at all. In rev-vdW-DF2, 7 differences between them of over 0.2 eV (0.61 on average) were 25% off, and 100% had the right sign. So rev-vdW-DF2 missed our pass mark (0.2 eV and 25%, with differences under 50% off and 85% right in sign). Trends between faces are barely tested. No measured case had a halogen, a precursor or a large ligand, or was on Mo or a compound.", "A random 75 early fragments were searched again, about three times as hard and from another seed. In rev-vdW-DF2 that found a state over 0.1 eV lower (3% of a mean formation energy) in 6 of them, by at most 0.8 eV. The larger ones among them had had about 50 to 65 starts on PET-MAD, where later ones have 112."], "adsorption_energy_eV": {"reaction": "SiClF3(g) → SiClF3*", "rev-vdW-DF2": -0.25, "r²SCAN+rVV10": -0.28, "optB88-vdW": -0.33, "RPBE": 0.11, "range": "0.44 eV, 181% of their mean size (0.08 eV without RPBE)", "signs": "differ, but only by RPBE's"}, "formation_energy_eV": {"reaction": "3 HF(g) + SiH4(g) + HCl(g) → SiClF3* + 4 H2(g)", "rev-vdW-DF2": -4.88, "r²SCAN+rVV10": -5.26, "optB88-vdW": -5.15, "RPBE": -4.05, "range": "1.21 eV, 25% of their mean size (0.38 eV without RPBE)", "signs": "agree"}, "desorption": {"about": "Whole, by detailed balance with an ideal gas, assuming that every collision sticks with no barrier, on 15 sites a nm². It may react sooner. The adsorbate's atoms vibrate harmonically on a rigid slab, with imaginary modes and those under 50 cm⁻¹ raised to that, which understates the entropy of what is loosely bound.", "°C": [200, 300, 400], "rev-vdW-DF2_zero_point_change_on_adsorbing_eV": 0.02, "free_energy_of_adsorption_at_10_Pa_eV": {"rev-vdW-DF2": [0.91, 1.14, 1.36], "r²SCAN+rVV10": [0.88, 1.1, 1.33], "optB88-vdW": [0.83, 1.05, 1.28]}, "log10_rate_constant_per_s": {"rev-vdW-DF2": [13.6, 13.8, 14.0], "r²SCAN+rVV10": [13.2, 13.5, 13.7], "optB88-vdW": [12.7, 13.1, 13.4], "range": [0.9, 0.7, 0.6]}, "unbound_at_this_structure_or_too_weakly_bound_for_a_rate_in": ["RPBE"]}, "in_rev-vdW-DF2": {"bonded": "no bond to the slab", "bonds_to_the_slab_Å": "none, and the nearest contact is 3.67 Å", "own_bonds_Å": {"F1–Si2": 1.58, "Si2–F3": 1.58, "Si2–F4": 1.58, "Si2–Cl5": 2.02}, "bader_charge_e": -0.06, "bader_charges_e": {"F1": -0.86, "Si2": 3.22, "F3": -0.83, "F4": -0.84, "Cl5": -0.74}, "work_function_eV": {"clean": 4.95, "with_it": 4.97}, "largest_move_of_a_slab_atom_Å": 0.02, "wavenumbers_cm-1": "5i 9 19 31 36 41 207 209 316 327 328 556 828 952 962", "poses_and_their_eV_above_it_on_the_structures_mesh": [["no bond to the slab", 0.0], ["no bond to the slab", 0.04]], "structure_Å": "F1 0.00 0.00 2.49; Si2 -1.26 -0.30 3.40; F3 -0.83 -0.10 4.91; F4 -2.39 0.75 3.07; Cl5 -1.91 -2.19 3.12"}, "run_times": ["a search for a fragment's poses with the learned potential PET-MAD (59 atoms): 282 s on 16 vCPUs (AMD EPYC).", "relaxations with a learned potential, and not DFT (59 atoms): 16 s on one shared H100.", "rev-vdW-DF2 relaxation of a slab, 6 runs (54 to 59 atoms): 18 to 139 s each on 16 vCPUs (AMD EPYC, Intel Xeon).", "rev-vdW-DF2 single point on a slab, with a search for lower electronic states, 3 runs (54 to 59 atoms): 10 to 330 s each on 16 vCPUs (AMD EPYC, Intel Xeon).", "r²SCAN+rVV10 single point on a slab, with a search for lower electronic states, 2 runs (54 to 59 atoms): 64 to 227 s each on 16 vCPUs (AMD EPYC, Intel Xeon).", "optB88-vdW single point on a slab, with a search for lower electronic states, 2 runs (54 to 59 atoms): 46 to 75 s each on 16 vCPUs (AMD EPYC, Intel Xeon).", "RPBE single point on a slab, with a search for lower electronic states, 2 runs (54 to 59 atoms): 42 s each on 16 vCPUs (Intel Xeon).", "rev-vdW-DF2 force constants of an adsorbate by finite differences in the DFT code (59 atoms): 471 s on 16 vCPUs (Intel Xeon)."]}